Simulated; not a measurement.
{"formula": "K4NaNp3O12", "space_group": "I4/mmm", "property": "relaxed structure and formation energy", "method": {"name": "r²SCAN+U (U = 1 eV on Np)", "program": "dft", "known_error": "On 18 oxides and halides of Np and Pu in our tests, each left out of the fit of its elements' energies, it missed measured formation enthalpies by 0.04 eV per atom on average, but, partly against estimated enthalpies, it put some halides 0.05 to 0.27 too low."}, "notes": ["A learned potential took the relaxation's first steps, and DFT finished it. No distortion of lower symmetry was looked for, except any that an order of spins or orbitals brings, so the crystal may be unstable against one.", "The values with spin–orbit coupling rest on a further run, with no atom moved and the spins started along c. All the others leave it out.", "The hull is built from a list of measured and predicted phases of these elements, in the same method. Most of those were relaxed by a learned potential and then loosely by DFT, which in a few left the potential's cell as it was.", "The energies of the metals with a U, and of O₂, F₂ and Cl₂, each have a shift that is fitted to measured formation enthalpies.", "A label such as Np1 counts that element's sites, in the structure's order.", "The formation energy is relative to bcc K, bcc Na, Np's fitted energy and O₂'s fitted energy.", "The moments on neptunium are the spins alone, without the orbital moment, which opposes the spin and is usually as large or larger. The real moments on neptunium, and their order, may be quite different, or they may vanish.", "Neptunium has no stable isotope, so this crystal is radioactive.", "The formation energy isn't corrected for spin–orbit coupling.", "In our tests on NpO₂ and PuO₂, the gap in r²SCAN+U was 0.9 to 1.4 eV too narrow (against the measured gaps in McCleskey et al., J. Appl. Phys. 113, 013515, 2013).", "With spin–orbit coupling a gap in r²SCAN+U is usually too narrow, so it needn't be nearer the real one than the gap without.", "r²SCAN+U can choose the wrong magnetic order, or give one to a crystal that really has none.", "With a U, an order of the f orbitals can distort a crystal far more than it really does."], "caution": "Some of these results are doubtful; see the notes after them.", "structure": {"cell": {"a": 8.565, "c": 8.555}, "sites": [["K", "8f", 0.25, 0.25, 0.25], ["Na", "2a", 0, 0, 0], ["Np", "2b", 0, 0, 0.5], ["Np", "4c", 0, 0.5, 0], ["O", "4d", 0, 0.5, 0.25], ["O", "4e", 0, 0, 0.2816], ["O", "8i", 0.2817, 0, 0], ["O", "8j", 0.2569, 0.5, 0]], "relaxed_in": "r²SCAN+U (U = 1 eV on Np)", "before_relaxation": {"source": "a calculated one from the Alexandria database", "space_group": "Im-3m", "cell": {"a": 8.638}, "sites": [["K", "8c", 0.25, 0.25, 0.25], ["Na", "2a", 0, 0, 0], ["Np", "6b", 0, 0.5, 0.5], ["O", "12d", 0.25, 0, 0.5], ["O", "12e", 0.2811, 0, 0]]}}, "values": {"formation_energy_eV_per_atom": -2.654, "energy_above_hull_meV_per_atom": 0, "band_gap_eV": 1.51, "density_g_per_cm3": 5.73, "volume_Å3_per_atom": 15.69, "magnetic_order": "antiferromagnetic", "kind_of_order_is_decided_in_this_method": true, "net_moment_μB_per_formula_unit": 0.0, "band_gap_with_spin_orbit_eV": 1.06, "dimensions_of_bonding": 3, "is_polar": false, "nearest_neighbours_Å": {"Np–O": 1.87, "Na–O": 2.41, "K–O": 3.03}, "neighbours": {"K": "12 O (6 at 3.03 and 6 at 3.04 Å) [KO₁₂ cuboctahedron]", "Na": "6 O at 2.41 Å [NaO₆ octahedron]", "Np1": "6 O (2 at 1.87 and 4 at 2.08 Å) [NpO₆ octahedron, uneven bonds]", "Np2": "6 O (2 at 1.87, 2 at 2.14 and 2 at 2.20 Å, the nearest two 180° apart) [NpO₆ octahedron, uneven bonds]", "O1 and O4": "2 Np at 2.08 to 2.20 Å (180° apart) and 4 K at 3.03 Å", "O2 and O3": "1 Np at 1.87 Å, 1 Na at 2.41 Å and 4 K at 3.04 Å"}, "shortest_distances_of_other_pairs_Å": {"K–Na": 3.71, "K–Np": 3.71}, "lowest_mixture_of_other_formulas": [{"formula": "K2NpO4", "space_group": "I4/mmm", "share_of_atoms": 0.525, "formation_energy_eV_per_atom": -2.67, "structure_is_from": "the Materials Project"}, {"formula": "K2Np2O7", "space_group": "Imma", "share_of_atoms": 0.275, "formation_energy_eV_per_atom": -2.816, "structure_is_from": "Alexandria"}, {"formula": "Na2NpO4", "space_group": "Pbam", "share_of_atoms": 0.175, "formation_energy_eV_per_atom": -2.627, "structure_is_by_analogy": true}, {"formula": "O2", "share_of_atoms": 0.025}], "energy_above_that_mixture_meV_per_atom": -19}, "notes_on_the_results": {"notes": ["The crystal's relaxation began in space group Im-3m with 20 atoms in the primitive cell, and didn't keep that symmetry.", "Through its 6 O, Na shares corners with 6 Np. Through its 6 O, each Np shares corners with 2 Na and 4 Np (Np–O–Np 180°). That count leaves out K.", "No other structure of this formula was found to lie lower.", "Occupations of the f shells' natural orbitals, out of 1 for each spin, with U = 1 eV on Np: Np2, majority 1.00, 0.54, 0.30, 0.25, 0.16 × 2, 0.09 and minority 0.46, 0.22, 0.20, 0.14, 0.13, 0.08, 0.00; Np1, 0.53, 0.33, 0.31, 0.23 × 2, 0.18, 0.00 in both spins. These 5f orbitals are found without spin–orbit coupling, which would mix them, so the real states are combinations of them.", "The electrons with a U may settle in several states, and this is the lowest that a search found in this cell. The orbitals with a U have less symmetry than the starting structure, and the atoms were free to follow.", "Whether the band gap is direct is left open, since the calculated cell is nearly 4 copies of a smaller one, whose bands it folds together."]}, "run_times": {"relaxation_and_ground_state": ["The learned potential PET-OMat, first guess at the structure, which DFT may not use (20 atoms): 6 s on 4 vCPUs (Intel Xeon).", "r²SCAN+U single point, 13 runs: from 30 s (20 atoms, 3×3×3 k-mesh, spin-polarised) to 2.9 min (40 atoms, 16 k-points, spin-polarised, light settings) on 4 vCPUs (Intel Xeon), summing to 16 min.", "r²SCAN+U single point, 6 runs (spin-polarised): from 18 s to 2.4 min (both of those: 40 atoms, 16 k-points, light settings) on 16 vCPUs, summing to 5.5 min.", "r²SCAN+U search for the lowest filling of the orbitals, 3 runs (20 atoms, 2×2×2 k-mesh, spin-polarised, light settings): 41 s to 6.8 min each on 4 vCPUs (Intel Xeon), summing to 12 min.", "r²SCAN+U relaxation, 2 runs (20 atoms, 4×4×4 k-mesh, spin-polarised): 2.1 min (6 steps) and 2.2 min (7 steps) on 16 vCPUs (Intel Xeon).", "r²SCAN+U single point with band energies, 2 runs (20 atoms, 5×5×5 k-mesh, spin-polarised): 42 s (bands at 56 k-points) and 64 s (bands at 24 k-points) on 16 vCPUs (Intel Xeon).", "r²SCAN+U single point with band energies (20 atoms, 3×3×3 k-mesh, bands at 11 k-points, spin-polarised): 62 s on 4 vCPUs (Intel Xeon).", "r²SCAN+U+SOC single point with band energies, 2 runs (20 atoms, 3×3×3 k-mesh): 2.2 min (bands at 11 k-points) and 2.9 min (with a search for the band edges over many further k-points) on 16 vCPUs.", "Together these used 6.4 vCPU-hours."]}}